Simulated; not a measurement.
{"formula": "La2Bi4O9", "space_group": "C2", "property": "Seebeck coefficient against doping and temperature", "of": {"carriers": "electrons"}, "method": {"name": "Boltzmann equation at a constant relaxation time, on r²SCAN's bands with spin–orbit coupling", "program": "The DFT code and BoltzTraP2 26.3.1", "known_error": "In our only tests with gaps over 1 eV in r²SCAN, on three oxides and TiCoSb, whose gaps reach 2.2 eV, it fell short of all 14 measured coefficients, typically by a third. Our checks add no k-points between the lines that a note describes, so a value can occasionally be off by several times what they show, above all where many bands cross near an edge, as in a supercell."}, "notes": ["Each mass is that of one parabolic band with as many electrons and the same conductivity or Seebeck coefficient.", "The values without an axis are for grains of all orientations side by side. In so low a symmetry the axes are the conductivity's principal ones, which are found anew at each doping and temperature.", "While one sign of carrier conducts, the coefficient depends on how the relaxation time changes with energy, and not on its length. The second set of values has scattering in proportion to the density of states, which in doped crystals missed measurements by more, nearly always falling short, and sometimes had the wrong sign.", "The highest power factor is sought among the dopings of 10¹⁷ to 10²¹ per cm³ that give the coefficient the carriers' own sign, and leave the Fermi level within 0.5 eV of the gap.", "Doping only moves the Fermi level in the static crystal's bands, which is crude at 10²¹ per cm³. Phonon drag and polarons are left out, and whether the crystal can be so doped or so heated isn't calculated.", "The remaining notes are on the crystal's structure and ground state.", "The gap in r²SCAN is typically 20 to 30% too narrow, by our tests."], "values": {"net_doping_per_cm3": [1e+18, 1e+19, 1e+20, 1e+21], "seebeck_coefficient_microvolt_per_K": {"300 K": [-628, -429, -232, -63], "600 K": [-694, -495, -297, -109], "900 K": [-728, -530, -332, -136]}, "seebeck_coefficient_with_scattering_by_density_of_states_microvolt_per_K": {"300 K": [-617, -418, -220, -46], "600 K": [-674, -476, -278, -91], "900 K": [-708, -510, -311, -116]}, "seebeck_coefficient_by_axis_microvolt_per_K": {"best conducting": {"300 K": [-623, -424, -227, -63], "600 K": [-691, -493, -295, -111], "900 K": [-729, -531, -333, -139]}, "second": {"300 K": [-632, -434, -236, -67], "600 K": [-699, -500, -302, -113], "900 K": [-732, -534, -335, -137]}, "third": {"300 K": [-649, -450, -247, -44], "600 K": [-685, -487, -286, -78], "900 K": [-705, -507, -307, -100]}}, "conductivity_over_relaxation_time_1e18_per_ohm_m_s": {"300 K": [0.017, 0.17, 1.8, 18], "600 K": [0.018, 0.18, 1.8, 18], "900 K": [0.017, 0.17, 1.7, 17]}, "conductivity_over_relaxation_time_by_axis_1e18_per_ohm_m_s": {"best conducting": {"300 K": [0.03, 0.3, 3.0, 30], "600 K": [0.03, 0.3, 3.0, 29], "900 K": [0.029, 0.29, 2.9, 28]}, "second": {"300 K": [0.018, 0.18, 1.8, 20], "600 K": [0.019, 0.19, 1.9, 20], "900 K": [0.019, 0.19, 1.9, 19]}, "third": {"300 K": [0.0039, 0.039, 0.42, 4.4], "600 K": [0.0042, 0.042, 0.42, 3.7], "900 K": [0.0038, 0.038, 0.37, 3.2]}}, "undoped_seebeck_coefficient_microvolt_per_K": {"900 K": -352}, "undoped_seebeck_coefficient_with_scattering_by_density_of_states_microvolt_per_K": {"900 K": -382}, "undoped_seebeck_coefficient_by_axis_microvolt_per_K": {"best conducting": {"900 K": -72}, "second": {"900 K": -931}, "third": {"900 K": -1104}}, "undoped_conductivity_over_relaxation_time_1e18_per_ohm_m_s": {"900 K": 8.2e-05}, "undoped_conductivity_over_relaxation_time_by_axis_1e18_per_ohm_m_s": {"best conducting": {"900 K": 0.00017}, "second": {"900 K": 6.6e-05}, "third": {"900 K": 1.2e-05}}, "undoped_carriers_of_each_sign_per_cm3": {"900 K": 3000000000000000.0}, "fermi_level_above_the_conduction_band_bottom_eV": {"300 K": [-0.13, -0.07, -0.01, 0.13], "600 K": [-0.3, -0.19, -0.06, 0.12], "900 K": [-0.5, -0.31, -0.13, 0.1]}, "conductivity_mass_in_electron_masses": {"300 K": [1.6, 1.6, 1.6, 1.6], "600 K": [1.6, 1.6, 1.6, 1.6], "900 K": [1.6, 1.6, 1.6, 1.7]}, "seebeck_mass_in_electron_masses": {"300 K": [2.8, 2.8, 2.7, 2.1], "600 K": [2.4, 2.4, 2.3, 2.0], "900 K": [2.1, 2.1, 2.0, 1.8]}, "highest_power_factor_over_relaxation_time_1e10_W_per_m_K2_s": {"300 K": 11, "600 K": 23, "900 K": 32}, "doping_at_that_power_factor_per_cm3": {"300 K": 2e+20, "600 K": 5e+20, "900 K": 6e+20}, "seebeck_coefficient_at_that_power_factor_microvolt_per_K": {"300 K": -161, "600 K": -162, "900 K": -174}, "gap_of_these_bands_eV": 1.91}, "structure": {"cell": {"a": 18.259, "b": 4.041, "c": 6.92, "beta": 97.52}, "sites": [["La", "4c", 0.2437, 0, 0.751], ["Bi", "4c", 0.0774, 0.5328, 0.8745], ["Bi", "4c", 0.0857, 0.997, 0.347], ["O", "2a", 0, 0.9271, 0], ["O", "4c", 0.1024, 0.9452, 0.6813], ["O", "4c", 0.1066, 0.5106, 0.2102], ["O", "4c", 0.1959, 0.4992, 0.9106], ["O", "4c", 0.2016, 0.0071, 0.3874]], "relaxed_in": "r²SCAN", "starting_structure": "a calculated one from the Alexandria database"}, "ground_state": {"method": "r²SCAN", "program": "dft", "energy_above_hull_meV_per_atom": 58, "magnetic_order": "none"}, "notes_on_the_results": {"notes": ["The bands have a gap of 1.91 eV, against a gap of 1.98 eV without spin–orbit coupling. r²SCAN puts empty f bands too low and filled ones too high, so these results would be unreliable if the narrow f bands of La lay near a band edge, which this calculation doesn't tell.", "Within 0.3 eV of their bottom, the conduction bands have minima at the zone-boundary point k = (0.5, 0.5, −0.5) (one valley) and at Γ (one valley, 0.01 eV higher). Here k is in the reciprocal axes of the conventional cell. Valleys with a barrier of under 15 meV between them count as one. Where two bands cross, the interpolation can make the crossing look like a valley.", "The sums count the calculated bands' states within 1.2 eV of the band edges, with BoltzTraP2's limit on the Fermi function's argument (fd._FD_XMAX) set to 60. For the second set, our script finds the mean squared velocity at each energy in bins of 0.005 meV, on up to eight randomly shifted k-meshes.", "BoltzTraP2 interpolated the bands from 472 k-points that symmetry leaves distinct, and misses further points near the edges by about 1 meV. The crystal's lattice planes lie up to 9.1 Å apart, so each k-point near a band edge was put on a line of 12 across the zone, at right angles to those planes. As a check, the sums were repeated with lines of half as many, and with a Fourier series that is smoother from one line to the next, each time with other random shifts. That changes the given tables of Seebeck coefficients and conductivities by 1% or less, with a coefficient's size taken as at least 86 μV/K and at most 500.", "The undoped values hang on the gap, and the coefficient above all on the assumption that electrons and holes have the same relaxation time. At 900 K they hold only for a perfect crystal, since a real one's defects can outnumber so few carriers. At 300 and 600 K so few carriers cross the gap that they aren't given."]}, "run_times": {"this_property": ["r²SCAN+SOC single point with band energies, 4 runs (15 atoms, 36 k-points): from 47 s (bands at 50 k-points) to 3.3 min (bands at 149 k-points) on 16 vCPUs, summing to 8.0 min.", "BoltzTraP2, band interpolation and Boltzmann transport, 3 runs (15 atoms, 14 bands): from 12 s (472 irreducible k-points) to 14 s (239 irreducible k-points) on 4 vCPUs (Intel Xeon), summing to 38 s.", "BoltzTraP2, band interpolation and search for valleys (15 atoms, 14 bands, 181 irreducible k-points): 2 s on 4 vCPUs (AMD EPYC).", "Together these used 2.2 vCPU-hours."]}}